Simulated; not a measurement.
{"material": "amorphous Si₄₂Nb₃₂Ge₂₆ oxide", "nominal_atomic_percent": {"Ge": 8.23, "Nb": 10.13, "O": 68.35, "Si": 13.29}, "how_its_cells_were_made": "The learned potential PET-MAD-S 1.6 cooled 6 melts of about 98 atoms (starting temperature 3900 to 4300 K) at 85 to 94 K/ps, with its pressure corrected to DFT's, to 45% of their starting temperature, and then to 300 K in a few ps. VASP, in r²SCAN+rVV10 without spin, then relaxed each glass's atoms and volume at 0 K. Springs kept the hot anions from pairing. So fast a quench leaves more disorder than a real glass has, and the composition may really crystallise or unmix.", "cell": "Number 4 of 6. One cell's values scatter about the glass's.", "atoms_in_the_cell": {"Ge": 8, "Nb": 10, "O": 67, "Si": 13}, "structure": {"method": "A learned potential's quench, last relaxed in r²SCAN+rVV10 by our DFT code.", "cubic_cell_side_angstrom": 11.414, "positions_angstrom": {"Ge": [[8.54, 3.17, 5.19], [7.22, 9.88, 8.01], [3.93, 3.62, 4.02], [10.04, 8.73, 8.13], [11.18, 2.63, 10.95], [8.59, 1.57, 10.25], [11.14, 0.09, 9.04], [11.02, 5.53, 5.3]], "Nb": [[4.77, 11.23, 10.07], [2.94, 8.8, 3.72], [9.55, 11.17, 5.91], [5.37, 8.38, 1.73], [6.32, 9.54, 4.82], [10.96, 2.63, 7.14], [6.7, 5.46, 3.57], [1.98, 5.33, 11.11], [2.93, 11.14, 7.63], [11.4, 0.88, 2.42]], "O": [[10.8, 0.56, 7.32], [5.7, 6.13, 10.17], [5.69, 11.31, 4.49], [8.16, 4.33, 3.89], [8.18, 11.11, 7.22], [5.35, 5.12, 7.73], [0.4, 5.62, 3.75], [3.5, 8.84, 1.95], [5.4, 4.12, 3.23], [4.49, 0.49, 8.11], [5.49, 3.55, 9.85], [3.31, 4.03, 11.23], [9.61, 0.17, 10.02], [1.33, 1.39, 3.68], [6.9, 0.99, 2.39], [5.23, 11.25, 0.59], [6.11, 9.48, 6.7], [3.23, 6.79, 10.78], [7.88, 3.88, 6.65], [10.68, 7.14, 8.32], [3.98, 4.31, 5.63], [6.4, 10.47, 9.39], [3.26, 9.41, 6.82], [7.63, 4.85, 9.06], [11.37, 1.99, 9.29], [1.21, 5.59, 9.34], [2.77, 6.85, 3.69], [5.34, 8.42, 11.24], [7.14, 2.14, 4.78], [6.03, 5.92, 5.24], [2.99, 10.73, 3.85], [10.34, 3.93, 5.5], [2.57, 4.24, 3.13], [4.47, 7.91, 8.71], [8.17, 2.26, 8.7], [11.07, 9.73, 9.11], [3.46, 10.14, 9.68], [8.32, 8.61, 8.49], [5.64, 6.64, 2.2], [9.45, 2.79, 11.18], [0.42, 1.45, 0.66], [3.85, 6.84, 6.44], [8.06, 6.77, 3.11], [1.52, 0.09, 8.76], [4.75, 8.57, 4.4], [6.57, 9.35, 2.66], [3.89, 1.54, 10.37], [1.63, 6.02, 1.44], [2.48, 0.59, 6.01], [0.01, 10.38, 2.07], [1.87, 7.66, 8.01], [5.28, 2.51, 0.9], [1.17, 2.94, 6.8], [8.11, 11.08, 4.5], [7.87, 8.47, 5.0], [10.83, 10.88, 4.44], [9.95, 8.56, 3.34], [1.05, 8.82, 4.02], [7.16, 1.17, 11.12], [10.05, 4.02, 8.18], [3.85, 1.89, 4.1], [9.89, 1.62, 2.81], [9.73, 6.7, 5.25], [0.54, 4.09, 11.36], [0.71, 5.77, 6.63], [10.15, 9.45, 6.51], [9.58, 1.77, 5.74]], "Si": [[11.16, 9.6, 3.47], [8.95, 7.61, 4.16], [0.74, 6.5, 8.09], [4.8, 5.53, 6.28], [2.67, 0.81, 4.41], [6.03, 4.91, 9.18], [6.15, 1.12, 0.99], [6.98, 0.78, 3.99], [4.64, 7.34, 10.21], [3.38, 7.94, 7.52], [1.85, 5.69, 3.03], [4.48, 2.92, 10.94], [8.44, 3.79, 8.16]]}}, "density": {"method": "The volume that VASP's r²SCAN+rVV10 gave after the learned potential's quench.", "known_error": "It was 4% from the measured density (root mean square) in 45 oxide glasses and dense films.", "g_per_cm3": 3.29}, "thermal_conductivity": {"method": "Calculated by the harmonic theory of Allen and Feldman, in r²SCAN+rVV10 without spin, by our plane-wave PAW DFT code. That relaxed the cell's atoms again at its volume, to 0.003 eV/Å, and found its force constants by perturbation theory, at 500 eV and Γ. They were interpolated to 4×4×4 wavevectors, with the long-ranged forces of the Born charges. A mode's diffusivity sums its couplings to the others by the heat flux, and we gave that sum's delta function a Gaussian's standard deviation of 1.3 meV, which is four spacings of the lower half of the modes. The modes have Bose–Einstein statistics, and the structure is frozen at every temperature. Anharmonicity, the long free paths of sound waves, any electrons' heat and a film's interfaces are left out.", "known_error": "It usually reads low, and it failed its check on films. For about 55 bulk oxide glasses at room temperature, it gave a median 0.8 of the measured value, and 0.65 to 1.1 for eight in ten. About a quarter of those were measured as diffusivities, which we multiplied by our own heat capacities. For 19 oxide and nitride films the median was 0.8 too, but that range was 0.5 to 1.6, and it predicted the changes between one laboratory's films no better than assuming none. In–Zn and In–Ga–Zn oxides read 0.45 to 0.75, and no oxide of Hf or Zr could be checked. Other temperatures are nearly unchecked, and the cold values can be much lower still, as Si₃N₄'s was at 100 K.", "cautions": ["Some of these results are doubtful; see the notes after them."], "at_300_k_w_per_m_k": 0.621, "along_x_y_and_z_at_300_k_w_per_m_k": [0.629, 0.636, 0.598], "by_temperature_w_per_m_k": {"100 K": 0.356, "150 K": 0.464, "200 K": 0.534, "250 K": 0.584, "300 K": 0.621, "400 K": 0.672, "500 K": 0.704, "600 K": 0.724}, "notes_on_the_results": {"cautions": ["In this cell, some interpolated modes away from Γ are imaginary, and are left out."]}}, "dielectric_response": {"method": "Perturbation theory in r²SCAN+rVV10 by our DFT code, on a shifted 2×2×2 mesh, with the ions' part from the harmonic modes at Γ. One soft mode can dominate that part in a cell.", "known_error": "These weren't themselves checked against measurements. In 356 oxide cells both constants were a median 2% above those of a method in VASP, whose static constant erred by about 25% against measured oxides. That one was 1.6 to 1.8 times too high for five of nine films with much La or Zr, and only 0.4 to 0.6 of the four highest measured constants, those of Nb₂O₅, SrTa₂O₆, LaLuO₃ and a bismuth borate.", "electronic_dielectric_constant": 2.88, "static_dielectric_constant": 7.36, "mean_born_charges_e": {"Ge": 3.58, "Nb": 4.9, "O": -1.86, "Si": 3.64}}, "run_times": ["r²SCAN+rVV10 relaxation, perturbation theory with a field and Allen–Feldman sums in our DFT code (98 atoms): 566 s on 16 vCPUs (AMD EPYC)."]}